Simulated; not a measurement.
{"reaction": "B(nBu)Cl2 → BHCl2 + C4H8", "what": "β-Hydride elimination from nBu in butyldichloroborane, in the gas", "ligands": {"nBu": "butyl"}, "about": "Each species is calculated as one uncharged molecule in vacuum, in its lowest form found, whatever its form in a real solid, liquid or vapour. Molecules are chosen to fill series, and some have never been made.", "series": ["β-Hydride elimination from nBu in M(nBu)Cl2, in the gas", "β-Hydride elimination from X in BCl2X, in the gas"], "method": {"program": "Our DFT code, in Gaussian basis sets, with all electrons and scalar relativity (X2C).", "structures": "Shapes, conformers and spins were searched with the learned potential OrbMol-v2. The lowest few of each spin were then relaxed in PBE0-D3(BJ), which also gave the harmonic vibrations. That used x2c-TZVPPall on C and H, and the energies' basis on other atoms.", "energies": "Single points on those structures, each with a search for lower electronic states, in x2c-TZVPPall (quadruple zeta from K on) with added diffuse functions, and with no counterpoise correction. Open shells are unrestricted, and so is a singlet where that lowers it. Each species has the spin that is lowest in ωB97M-V, which is the main method. ωB97M(2) is a double hybrid.", "CCSD(T)": "On restricted Hartree–Fock orbitals, in x2c-TZVPPall, plus MP2's change on going to x2c-QZVPPall with added diffuse functions. Hf to Hg instead have cc-pwCVTZ-PP and cc-pwCVQZ-PP, with core potentials. The valence is correlated, with any shells just under it, and the rest is frozen. It isn't extrapolated to a complete basis.", "ωB97M-V in PySCF": "A repeat in a second code, PySCF, on the same structures, in def2-TZVPPD, which has core potentials beyond Kr and otherwise no relativity.", "thermal_terms": "An ideal gas at 1 bar, of rigid rotors with PBE0-D3(BJ)'s unscaled harmonic vibrations. The entropy of modes under about 100 cm⁻¹ is damped by Grimme's formula. Only one conformer counts, so entropies and free energies of floppy molecules are rough. All the methods share these terms, and the spin–orbit shift.", "charges_and_bond_orders": "Intrinsic charges and spin populations come from our DFT code's own form of intrinsic atomic orbitals, and bond orders are Wiberg–Mayer indices in similar orbitals.", "spin_orbit_coupling": "Only degenerate radicals' first-order lowering is counted, from their PBE0 orbitals, or for a free atom from our DFT code's built-in PBE atom."}, "check_against_measurements": "This kind of step is unchecked, as the check had no such case. On 16 measured enthalpies of reductive elimination (of H2, CH4, SiH4 or a halogen, mostly from groups 13 and 14), ωB97M-V is off by a mean of 11 kJ/mol (3.7%), and passes the marks that were set beforehand.", "check_of_the_search": "Of 139 random reactions that were searched again, with 2.5 times the effort and other random starts, 0 of 263 species and 2 of 32 saddles came out over 4 kJ/mol lower. The largest fall in a barrier was 41 kJ/mol (13%). The reaction enthalpies moved by a mean of 0.1 kJ/mol (0.04%). That leaves out 1 whose repeat hadn't ended.", "products_less_reactants": {"enthalpy_at_298_K_kJ_per_mol": {"ωB97M-V": 137.0, "PBE0-D3(BJ)": 147.9, "r²SCAN-D4": 139.3, "ωB97M(2)": 137.4, "CCSD(T)": 131.7, "ωB97M-V in PySCF": 137.7}, "agreement": "The 6 values agree on its sign. They span 16 kJ/mol, or 12% of ωB97M-V's.", "its_parts_kJ_per_mol": {"ωB97M-V electronic energy": 150.0, "spin–orbit shift": 0.0, "PBE0-D3(BJ) zero-point energy": -14.5, "heating to 298 K": 1.5}, "PBE0-D3(BJ)_entropy_at_298_K_J_per_mol_K": 163, "ωB97M-V_Gibbs_energy_at_1_bar_kJ_per_mol": {"298 K": 88, "500 K": 53, "700 K": 18}, "D3(BJ)_dispersion's_part_of_PBE0's_value_kJ_per_mol": 11.4}, "barrier": {"path": "One step, in the reactant's spin, in which a hydrogen moves from the ligand's β carbon to the centre, through a four-membered ring. No other mechanism was searched, and one may be faster.", "search": "It's the lowest found in 24 tries with the learned potential OrbMol-v2, refined in PBE0-D3(BJ). It was followed downhill to both sides in PBE0-D3(BJ) too.", "check_against_measurements": "A check on 9 measured activation energies (of β-hydride elimination from alkyls of B, Al and Ga, and of the decay of SiH4, Si2H6 and GeH4) missed its marks, as only 5 gave a saddle in PBE0. With ωB97M-V added for such saddles, 9 of the same cases give one, and ωB97M-V is off by a mean of 10 kJ/mol (6.3%), and most on Si2H6, whose saddle lies under its products. Its changes between like molecules are 83% off, and too few are clear for a verdict.", "from_the_separate_reactants_to_the_saddle_without_tunnelling": {"enthalpy_at_298_K_kJ_per_mol": {"ωB97M-V": 151.7, "PBE0-D3(BJ)": 148.4, "r²SCAN-D4": 147.3, "ωB97M(2)": 156.8, "CCSD(T)": 158.1, "ωB97M-V in PySCF": 151.7}, "agreement": "The 6 values agree on its sign. They span 11 kJ/mol, or 7% of ωB97M-V's.", "its_parts_kJ_per_mol": {"ωB97M-V electronic energy": 160.3, "spin–orbit shift": 0.0, "PBE0-D3(BJ) zero-point energy": -7.2, "heating to 298 K": -1.4}, "PBE0-D3(BJ)_entropy_at_298_K_J_per_mol_K": -12, "ωB97M-V_Gibbs_energy_at_1_bar_kJ_per_mol": {"298 K": 155, "500 K": 157, "700 K": 159}, "D3(BJ)_dispersion's_part_of_PBE0's_value_kJ_per_mol": -3.0}, "saddle_in_PBE0-D3(BJ)": {"imaginary_wavenumber_cm⁻¹": 230, "breaking": [{"bond": "C–H", "length_Å": 1.895, "order": 0.1}, {"bond": "B–C", "length_Å": 1.795, "order": 0.58}], "forming": [{"bond": "B–H", "length_Å": 1.218, "order": 0.8}], "moving_hydrogen's_intrinsic_charge_e": 0.07, "centre's_intrinsic_charge_e": -0.03, "atoms_Å": "B 0.000 0.000 0.000; C -0.378 -0.764 3.416; C 0.889 -0.331 2.703; C 0.700 0.712 1.657; C 1.498 0.832 0.537; H -0.921 0.093 3.821; H -1.043 -1.297 2.736; H -0.141 -1.431 4.245; H 1.410 -1.185 2.265; H 1.586 0.122 3.419; H 0.026 1.529 1.898; H -0.819 -0.124 0.892; H 2.314 0.138 0.391; H 1.537 1.766 -0.002; Cl 0.498 -1.682 -0.507; Cl -0.753 1.080 -1.261"}}, "rates": {"method": "Transition-state theory for this one path, with no tunnelling or recrossing. It's capped where the step or its reverse would outrun the collisions of hard spheres 5 Å across. It's the forward rate alone, in the high-pressure limit, so a small molecule at a reactor's pressure can be far slower, and a surface far faster. The rates aren't checked against measurements, and an error of 10 kJ/mol changes one 8-fold at 300 °C. The methods share their entropies, whose error can be tenfold too, and isn't in the spread.", "200 °C": {"log10_of_the_rate_per_s": {"ωB97M-V": -4.3, "PBE0-D3(BJ)": -4.0, "r²SCAN-D4": -3.9, "ωB97M(2)": -4.9, "CCSD(T)": -5.0}, "spread_across_methods_in_powers_of_ten": 1.2, "in_ωB97M-V": {"set_by": "the saddle", "ΔH_kJ_per_mol": 151, "log10_of_the_prefactor_of_exp(−ΔH/RT)_per_s": 12.4}}, "300 °C": {"log10_of_the_rate_per_s": {"ωB97M-V": -1.3, "PBE0-D3(BJ)": -1.0, "r²SCAN-D4": -0.9, "ωB97M(2)": -1.8, "CCSD(T)": -1.9}, "spread_across_methods_in_powers_of_ten": 1.0, "in_ωB97M-V": {"set_by": "the saddle", "ΔH_kJ_per_mol": 151, "log10_of_the_prefactor_of_exp(−ΔH/RT)_per_s": 12.4}}, "400 °C": {"log10_of_the_rate_per_s": {"ωB97M-V": 0.8, "PBE0-D3(BJ)": 1.1, "r²SCAN-D4": 1.2, "ωB97M(2)": 0.4, "CCSD(T)": 0.3}, "spread_across_methods_in_powers_of_ten": 0.8, "in_ωB97M-V": {"set_by": "the saddle", "ΔH_kJ_per_mol": 151, "log10_of_the_prefactor_of_exp(−ΔH/RT)_per_s": 12.5}}}, "species": [{"species": "B(nBu)Cl2", "name": "butyldichloroborane", "formula": "C4H9BCl2", "spin": "singlet", "starts_relaxed": {"by the learned potential": 32, "by DFT, until clearly higher": 3}, "in_PBE0-D3(BJ)": {"bonds_to_the_centre": [{"ligand": "nBu", "count": 1, "distances_Å": {"B–C": 1.556}, "bond_order": 1.02, "relaxed_force_constant_N_per_m": 380, "ligand's_intrinsic_charge_e": -0.08}, {"ligand": "Cl", "count": 2, "distances_Å": {"B–Cl": 1.753}, "bond_order": 1.21, "relaxed_force_constant_N_per_m": 335, "ligand's_intrinsic_charge_e": -0.08}], "angles_degrees": {"C–B–Cl": [121, 122], "Cl–B–Cl": [117]}, "centre's_charge_e": {"intrinsic": 0.23, "Bader": 2.02}, "dipole_moment_D": 1.55, "highest_filled_level_eV": -8.76, "orbital_gap_eV": 7.52, "zero_point_energy_kJ_per_mol": 338.9, "entropy_at_298_K_J_per_mol_K": 398, "strongest_harmonic_infrared_bands_[cm⁻¹,km/mol]": [[941, 233], [1038, 34], [1104, 67], [3045, 69], [3115, 48]], "atoms_Å": "B 0.000 0.000 0.000; C -2.300 -1.499 3.717; C -1.285 -1.467 2.588; C -1.930 -1.310 1.221; C -0.909 -1.260 0.091; H -2.880 -0.573 3.747; H -3.004 -2.325 3.590; H -1.817 -1.620 4.688; H -0.689 -2.386 2.599; H -0.581 -0.645 2.753; H -2.537 -0.399 1.209; H -2.621 -2.142 1.052; H -1.423 -1.290 -0.883; H -0.279 -2.156 0.094; Cl 1.542 -0.072 -0.830; Cl -0.494 1.554 0.640"}}, {"species": "BHCl2", "name": "dichloroborane", "formula": "HBCl2", "spin": "singlet", "starts_relaxed": {"by the learned potential": 16, "by DFT, until clearly higher": 3}, "in_PBE0-D3(BJ)": {"bonds_to_the_centre": [{"ligand": "H", "count": 1, "distances_Å": {"B–H": 1.186}, "bond_order": 0.95, "relaxed_force_constant_N_per_m": 395, "ligand's_intrinsic_charge_e": 0.03}, {"ligand": "Cl", "count": 2, "distances_Å": {"B–Cl": 1.734}, "bond_order": 1.27, "relaxed_force_constant_N_per_m": 369, "ligand's_intrinsic_charge_e": -0.05}], "angles_degrees": {"Cl–B–Cl": [121], "Cl–B–H": [120]}, "centre's_charge_e": {"intrinsic": 0.07, "Bader": 2.01}, "dipole_moment_D": 0.47, "highest_filled_level_eV": -9.27, "orbital_gap_eV": 7.47, "zero_point_energy_kJ_per_mol": 39.0, "entropy_at_298_K_J_per_mol_K": 268, "strongest_harmonic_infrared_bands_[cm⁻¹,km/mol]": [[745, 27], [783, 9], [911, 177], [1095, 256], [2697, 69]], "atoms_Å": "B 0.000 0.000 0.000; H -0.209 -0.085 -1.164; Cl 1.224 1.085 0.574; Cl -0.923 -0.961 1.110"}}, {"species": "C4H8", "name": "1-butene", "formula": "C4H8", "smiles": "C=CCC", "spin": "singlet"}], "run_times": ["search over shapes, conformers and spins, with the learned potential OrbMol-v2, 3 runs (4 to 16 atoms): 22 to 69 s each on 4 vCPUs (AMD EPYC).", "PBE0-D3(BJ) relaxations and vibrations, in our DFT code (16 atoms): 134 s on 8 vCPUs (AMD EPYC).", "single points in four functionals, with PBE0's charges and bond orders, in our DFT code, 2 runs (16 atoms): 89 to 98 s each on 8 vCPUs (AMD EPYC).", "PBE0-D3(BJ) relaxations and vibrations, in our DFT code, 2 runs (4 to 12 atoms): 38 to 49 s each on 4 vCPUs (AMD EPYC).", "single points in four functionals, with PBE0's charges and bond orders, in our DFT code, 2 runs (4 to 12 atoms): 21 to 33 s each on 4 vCPUs (AMD EPYC).", "CCSD(T) in a triple-zeta basis, and MP2 in a quadruple-zeta one, in our DFT code, 2 runs (16 atoms): 156 to 205 s each on 16 vCPUs (AMD EPYC).", "CCSD(T) in a triple-zeta basis, and MP2 in a quadruple-zeta one, in our DFT code (4 atoms): 15 s on 4 vCPUs (AMD EPYC).", "CCSD(T) in a triple-zeta basis, and MP2 in a quadruple-zeta one, in our DFT code (12 atoms): 26 s on 8 vCPUs (AMD EPYC).", "search for the saddle point, with the learned potential OrbMol-v2 (16 atoms): 200 s on 4 vCPUs (AMD EPYC).", "PBE0-D3(BJ) saddle search and vibrations, in our DFT code (16 atoms): 289 s on 8 vCPUs (AMD EPYC)."]}